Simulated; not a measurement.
{"formula": "Bi4NbO8Br", "space_group": "Pbcn", "property": "band gap", "method": {"name": "HSE06, without phonons or spin–orbit coupling, but for the values that name the coupling", "program": "dft", "known_error": "In our tests on 25 oxides of early transition metals to which it gave 2 to 4 eV, HSE06 missed the measured gap, mostly an edge of absorption, by 0.4 eV on average, and was usually too wide."}, "notes": ["The change that spin–orbit coupling makes to the gap is from HSE06 made self-consistent with it.", "HSE06's band edges weren't searched for again with the coupling, so its gap with that may really be narrower.", "Coordinates of k are in the reciprocal axes of the conventional cell."], "caution": "The crystal's structure or ground state is in some doubt; see the notes after the results.", "values": {"band_gap_eV": 2.79, "gap_type": "indirect", "valence_top_at": "zone-boundary point k = (0.5, 0.5, 0)", "conduction_bottom_at": "Γ", "least_direct_gap_eV": 2.85, "least_direct_gap_at": "Γ", "band_gap_with_spin_orbit_eV": 2.53, "least_direct_gap_with_spin_orbit_eV": 2.64}, "structure": {"cell": {"a": 5.52, "b": 5.577, "c": 29.411}, "sites": [["Bi", "8d", 0.0095, 0.4906, 0.0725], ["Bi", "8d", 0.0224, 0.0599, 0.8405], ["Nb", "4c", 0, 0.5049, 0.25], ["O", "8d", 0.094, 0.4303, 0.8141], ["O", "8d", 0.2426, 0.2538, 0.6096], ["O", "8d", 0.2481, 0.2035, 0.7357], ["O", "8d", 0.2498, 0.2444, 0.8918], ["Br", "4a", 0, 0, 0]], "relaxed_in": "r²SCAN", "starting_structure": "a calculated one from the Materials Project"}, "ground_state": {"method": "r²SCAN", "program": "dft", "energy_above_hull_meV_per_atom": 0, "band_gap_eV": 2.22, "band_gap_with_spin_orbit_eV": 1.98, "magnetic_order": "none"}, "notes_on_the_results": {"notes": ["The remaining notes are on the crystal's structure and ground state.", "The crystal's relaxation began in space group Pna2_1 with 56 atoms in the primitive cell, and ended within 0.03 Å of the higher symmetry of space group Pbcn.", "The ground state's band edges weren't searched for again with spin–orbit coupling, so its gap with that may be too wide."]}, "run_times": {"this_property": ["HSE06 single point with band energies, 2 runs (56 atoms): 70 s (9 k-points, bands at 1 k-point) and 2.0 min (12 k-points, bands at 7 k-points) on 32 vCPUs (Intel Xeon).", "HSE06+SOC single point with band energies (56 atoms, 9 k-points, bands at 1 k-point): 8.8 min on 32 vCPUs (Intel Xeon).", "Together these used 6.4 vCPU-hours."]}}